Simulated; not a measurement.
{"formula": "Sr2Ir4Ga3Ge", "space_group": "P-4m2", "property": "electric field gradients and quadrupole couplings", "method": {"name": "r²SCAN", "program": "dft", "known_error": "These runs use's own PAW data, which differ from the ground state's."}, "notes": ["The gradients are for atoms at rest. Vzz is the tensor's principal value of largest size. A coupling is the size of eQVzz/h, for the isotope's tabulated quadrupole moment Q (Stone, IAEA, INDC(NDS)-0833, 2021). A site's number counts its element's sites in the structure's order.", "Spin–orbit coupling is left out, which can move the gradients at and beside Ir. In our tests it moved some heavy elements' by next to nothing, and Bi's in Bi₂Se₃ by over half."], "caution": "Some of these results are doubtful; see the notes after them.", "values": {"sites": {"Sr": {"Vzz_1e21_V_per_m2": -0.4, "asymmetry": 0.27, "isotope": "87Sr", "quadrupole_coupling_size_MHz": 2.95, "highest_NQR_line_MHz": 0.489}, "Ir1": {"Vzz_1e21_V_per_m2": 25.0, "asymmetry": 0.0, "Vzz_axis": "along c", "isotope": "191Ir", "quadrupole_coupling_size_MHz": 494, "highest_NQR_line_MHz": 247}, "Ir2": {"Vzz_1e21_V_per_m2": 25.0, "asymmetry": 0.0, "Vzz_axis": "along c", "isotope": "191Ir", "quadrupole_coupling_size_MHz": 494, "highest_NQR_line_MHz": 247}, "Ir3": {"Vzz_1e21_V_per_m2": -7.33, "asymmetry": 0.59, "Vzz_axis": "along c (towards a neighbouring Ga)", "isotope": "191Ir", "quadrupole_coupling_size_MHz": 145, "highest_NQR_line_MHz": 76.4}, "Ga1": {"Vzz_1e21_V_per_m2": -0.5, "asymmetry": 0.0, "isotope": "69Ga", "quadrupole_coupling_size_MHz": 2.06, "highest_NQR_line_MHz": 1.03}, "Ga2": {"Vzz_1e21_V_per_m2": -1.58, "asymmetry": 0.03, "isotope": "69Ga", "quadrupole_coupling_size_MHz": 6.55, "highest_NQR_line_MHz": 3.28}, "Ge": {"Vzz_1e21_V_per_m2": -3.04, "asymmetry": 0.0, "isotope": "73Ge", "quadrupole_coupling_size_MHz": 14.4, "highest_NQR_line_MHz": 2.4}}}, "structure": {"cell": {"a": 4.353, "c": 10.053}, "sites": [["Sr", "2g", 0, 0.5, 0.2403], ["Ir", "1a", 0, 0, 0], ["Ir", "1b", 0.5, 0.5, 0], ["Ir", "2g", 0, 0.5, 0.6217], ["Ga", "1c", 0.5, 0.5, 0.5], ["Ga", "2g", 0, 0.5, 0.8769], ["Ge", "1d", 0, 0, 0.5]], "relaxed_in": "r²SCAN", "starting_structure": "a calculated one from the Alexandria database"}, "ground_state": {"method": "r²SCAN", "program": "dft", "energy_above_hull_meV_per_atom": 65, "magnetic_order": "none"}, "notes_on_the_results": {"notes": ["By Löwdin's projections in the DFT code, Ir1's d orbitals hold 8.16 electrons, and dxy + dx²−y² − (dxz + dyz)/2 − dz² is −0.21, with z along the axis of Vzz; Ir2's d orbitals hold 8.15 electrons, and dxy + dx²−y² − (dxz + dyz)/2 − dz² is −0.21, with z along the axis of Vzz; Ir3's d orbitals hold 8.19 electrons, and dxy + dx²−y² − (dxz + dyz)/2 − dz² is −0.04, with z along the axis of Vzz. These counts move charge from anions to cations, so they compare only between sites with like neighbours, and to about 0.03 electron. A positive imbalance makes Vzz more positive, but uneven p orbitals, which aren't counted, often outweigh it.", "The gradient at Ir1, Ir2 and Ir3 is less sure than the known error says.", "At Sr, Ga1, Ga2 and Ge, a coarser mesh of k-points may change the gradient by up to a quarter, or by 0.04 × 10²¹ V/m² where it is small."]}, "run_times": {"this_property": ["r²SCAN single point with electric field gradients (10 atoms, 2,028 k-points): 2.9 min on 4 vCPUs (Intel Xeon).", "r²SCAN single point with electric field gradients on a coarser k-mesh as a check (10 atoms, 968 k-points): 1.8 min on 4 vCPUs (Intel Xeon).", "r²SCAN single point (10 atoms, 486 k-points): 54 s on 4 vCPUs (AMD EPYC).", "Together these used 23 vCPU-minutes."]}}